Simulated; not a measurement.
{"material": "amorphous Nb₀.₇Si₀.₃O₂.₃₅ on Ge₇Sn", "family": "amorphous insulators on silicon, germanium and other cubic channels", "design": {"channel": "Ge7Sn", "host": "Nb", "guest": "Si", "share": 0.3, "nitrogen": 0}, "what": "one periodic stack of amorphous Nb₀.₇Si₀.₃O₂.₃₅ and Ge₇Sn(001), with two interfaces", "formula": "Nb28Sn12Ge76O110Si12", "method": "A stack is periodic, with two abrupt interfaces on Ge₇Sn(001), and has no native oxide, interlayer, hydrogen or fixed charge. The insulator has just enough extra anions to take the electrons of the faces' cut bonds. The channel is an unstrained, ordered cell of eight atoms, and not a random alloy. The insulator was melted and quenched between the faces by the learned potential PET-MAD, with every mass set to 25 u, under restraints that keep the channel whole, its back bonds free of anions, the anions apart and the film unpolarised. Then r²SCAN relaxed it for up to about eight steps at one k-point, with the channel's inner planes held, and lined up the two sides by the potentials at their atoms. The insulator's edges are medians over 6 cells of the glass alone, which PET-MAD quenched and r²SCAN relaxed. They are from PBE0 with 1/ε∞ of exact exchange, in one snapshot of PET-MAD's zero-point and 300 K vibrations. The channel's edges are HSE06's at r²SCAN's lattice, with the valence edge raised as spin–orbit coupling raises r²SCAN's. The code is our DFT code, but for the channel's lattice and spin–orbit shift and the glass's ε∞, which are VASP's.", "check_against_measurements": {"summary": "This method failed its check, against internal photoemission from one group on 12 channels and photoemission from seven groups on silicon. Between channels, a change in the insulator's conduction edge over the channel's valence edge was 0.68 eV off (root mean square), where 0.5 was allowed and predicting no change gives 0.70. A change of insulator was 0.69 eV off for electrons, against 0.64, and 0.87 for holes, against 0.92. Without silica, both were about twice as far off as predicting no change. Against internal photoemission, the conduction edges of insulators other than silica lay 0.5 eV too low on silicon, on average, and 0.5 eV too high on germanium. Barriers for holes were 0.7 eV too high on average, and Al₂O₃'s and HfO₂'s on silicon 0.9 to 2.3 eV too high. Nine of the alloy channels weren't compared, SiGe among them. The channel's gap, which the barrier for electrons subtracts, is unchecked, as are the density, the permittivity and the bonds.", "properties": {}}, "caveats": ["The potential feels no long-range field, and it sets where the ions near the interface end up, and so the interface's dipole. Melting eight pairs again in r²SCAN moved their mean barriers by up to 0.7 eV, and the standard errors leave that out.", "A stack has a gap if r²SCAN gives it over 0.3 eV at its one k-point. The others are averaged in, and the mean is unsound if they are the majority.", "By our own rule, a cell is partly crystallised if its cations' strongest Bragg peak is over half a perfect crystal's. Glassy ones have 0.15 to 0.4 of it, and some lie between.", "The hybrid's gaps of these glasses can miss those of real films by about 2 eV either way. Silica's is 9.9 eV against a measured 8.9 (Afanas'ev and Stesmans, 2000)."], "caution": "Some of these results are doubtful; see the notes after them.", "this_stack": {"electron_barrier_ev": 1.359, "hole_barrier_ev": 4.335, "r2scan_gap_at_one_k_point_ev": 0.185}, "mean_of_all_stacks": {"electron_barrier_ev": 1.64, "hole_barrier_ev": 4.055, "percent_with_a_gap": 70.0}, "partly_crystallised": false, "strongest_bragg_peak_of_the_cations": 0.197, "mean_atom_of_the_channel_faces": {"bonds_to_insulator_anions": 2.188, "bonds_to_insulator_cations": 0.0, "bonds_along_the_face": 0.0, "share_with_under_four_bonds": 0.062}, "largest_force_left_ev_angstrom": 0.151, "quench_ps": 13.8, "structure_from_learned_potential": {"lattice_angstrom": [[11.592, 0.0, 0.0], [0.0, 11.592, 0.0], [0.0, 0.0, 36.205]], "sites_fractional": [["Ge", 0.9769, 0.9734, 0.4027], ["Ge", 0.2939, 0.3227, 0.4257], ["Ge", 0.9892, 0.4394, 0.4038], ["Ge", 0.2591, 0.7471, 0.4081], ["Ge", 0.5003, 0.0455, 0.4197], ["Ge", 0.7207, 0.2556, 0.3965], ["Ge", 0.4977, 0.4962, 0.4074], ["Ge", 0.7567, 0.7929, 0.4012], ["Ge", 0.1432, 0.3576, 0.3613], ["Sn", 0.3518, 0.1477, 0.3697], ["Ge", 0.1266, 0.8687, 0.366], ["Sn", 0.3667, 0.6135, 0.3609], ["Ge", 0.6154, 0.3894, 0.3574], ["Sn", 0.8736, 0.1262, 0.3609], ["Ge", 0.609, 0.8981, 0.3615], ["Sn", 0.8681, 0.6146, 0.3689], ["Ge", 0.0058, 0.2539, 0.3203], ["Ge", 0.2445, 0.9972, 0.324], ["Ge", 0.0019, 0.7451, 0.3242], ["Ge", 0.2403, 0.4902, 0.3186], ["Ge", 0.4955, 0.2521, 0.3218], ["Ge", 0.7433, 0.9963, 0.3194], ["Ge", 0.5041, 0.753, 0.3221], ["Ge", 0.7483, 0.5018, 0.3197], ["Ge", 0.125, 0.125, 0.2815], ["Ge", 0.375, 0.375, 0.2815], ["Ge", 0.125, 0.625, 0.2815], ["Ge", 0.375, 0.875, 0.2815], ["Ge", 0.625, 0.125, 0.2815], ["Ge", 0.875, 0.375, 0.2815], ["Ge", 0.625, 0.625, 0.2815], ["Ge", 0.875, 0.875, 0.2815], ["Ge", 0.0041, 0.9959, 0.2428], ["Ge", 0.2459, 0.2541, 0.2428], ["Ge", 0.0041, 0.4959, 0.2428], ["Ge", 0.2459, 0.7541, 0.2428], ["Ge", 0.5041, 0.9959, 0.2428], ["Ge", 0.7459, 0.2541, 0.2428], ["Ge", 0.5041, 0.4959, 0.2428], ["Ge", 0.7459, 0.7541, 0.2428], ["Ge", 0.125, 0.375, 0.2014], ["Sn", 0.375, 0.125, 0.2014], ["Ge", 0.125, 0.875, 0.2014], ["Sn", 0.375, 0.625, 0.2014], ["Ge", 0.625, 0.375, 0.2014], ["Sn", 0.875, 0.125, 0.2014], ["Ge", 0.625, 0.875, 0.2014], ["Sn", 0.875, 0.625, 0.2014], ["Ge", 0.0041, 0.2541, 0.1601], ["Ge", 0.2459, 0.9959, 0.1601], ["Ge", 0.0041, 0.7541, 0.1601], ["Ge", 0.2459, 0.4959, 0.1601], ["Ge", 0.5041, 0.2541, 0.1601], ["Ge", 0.7459, 0.9959, 0.1601], ["Ge", 0.5041, 0.7541, 0.1601], ["Ge", 0.7459, 0.4959, 0.1601], ["Ge", 0.125, 0.125, 0.1214], ["Ge", 0.375, 0.375, 0.1214], ["Ge", 0.125, 0.625, 0.1214], ["Ge", 0.375, 0.875, 0.1214], ["Ge", 0.625, 0.125, 0.1214], ["Ge", 0.875, 0.375, 0.1214], ["Ge", 0.625, 0.625, 0.1214], ["Ge", 0.875, 0.875, 0.1214], ["Ge", 0.0091, 0.9903, 0.0834], ["Ge", 0.2467, 0.2576, 0.0843], ["Ge", 0.9962, 0.5044, 0.0802], ["Ge", 0.2467, 0.7543, 0.0822], ["Ge", 0.5001, 0.9995, 0.083], ["Ge", 0.7467, 0.256, 0.0858], ["Ge", 0.5087, 0.4946, 0.0821], ["Ge", 0.7477, 0.7513, 0.08], ["Ge", 0.1387, 0.389, 0.0447], ["Sn", 0.3683, 0.1281, 0.0416], ["Ge", 0.1246, 0.8725, 0.0402], ["Sn", 0.3806, 0.6274, 0.0411], ["Ge", 0.6411, 0.3785, 0.0438], ["Sn", 0.8805, 0.1296, 0.0477], ["Ge", 0.6193, 0.8784, 0.0425], ["Sn", 0.8874, 0.6471, 0.0318], ["Ge", 0.038, 0.2355, 0.0108], ["Ge", 0.2392, 0.0075, 0.9969], ["Ge", 0.0506, 0.7548, 0.9833], ["Ge", 0.2374, 0.5253, 0.9929], ["Ge", 0.5278, 0.2432, 0.0071], ["Ge", 0.7267, 0.0273, 0.0081], ["Ge", 0.4636, 0.8009, 0.0009], ["Ge", 0.7342, 0.5053, 0.9944], ["O", 0.7606, 0.9404, 0.8984], ["O", 0.4544, 0.3671, 0.4352], ["Nb", 0.7696, 0.499, 0.7863], ["Nb", 0.5236, 0.7712, 0.4544], ["Nb", 0.9284, 0.5743, 0.6905], ["O", 0.019, 0.5778, 0.6466], ["O", 0.8441, 0.3565, 0.6208], ["Nb", 0.3311, 0.8502, 0.7138], ["O", 0.7708, 0.5621, 0.669], ["Nb", 0.1806, 0.5807, 0.631], ["O", 0.6002, 0.5211, 0.9715], ["O", 0.9851, 0.7545, 0.7753], ["O", 0.5532, 0.9336, 0.4485], ["O", 0.5088, 0.6066, 0.4413], ["Nb", 0.7259, 0.1939, 0.8054], ["O", 0.8185, 0.4509, 0.9542], ["O", 0.3468, 0.4881, 0.7365], ["O", 0.814, 0.241, 0.7636], ["O", 0.4073, 0.8797, 0.6613], ["Nb", 0.2597, 0.0891, 0.8988], ["O", 0.6314, 0.2106, 0.6421], ["Nb", 0.2274, 0.7994, 0.8663], ["Nb", 0.6323, 0.6099, 0.5938], ["O", 0.7353, 0.619, 0.8202], ["O", 0.0829, 0.3271, 0.8998], ["O", 0.1787, 0.6673, 0.9914], ["Nb", 0.0745, 0.3208, 0.7156], ["O", 0.3747, 0.7567, 0.8403], ["O", 0.0709, 0.25, 0.8281], ["O", 0.6305, 0.5066, 0.7565], ["O", 0.9664, 0.3063, 0.429], ["O", 0.1716, 0.3533, 0.7605], ["O", 0.0791, 0.5818, 0.8529], ["O", 0.6174, 0.125, 0.9954], ["O", 0.5146, 0.5182, 0.6892], ["O", 0.6934, 0.3396, 0.6941], ["O", 0.6263, 0.7805, 0.5699], ["O", 0.2117, 0.2361, 0.4569], ["O", 0.5083, 0.5842, 0.9024], ["O", 0.2602, 0.955, 0.8699], ["O", 0.2926, 0.5195, 0.6652], ["Nb", 0.4798, 0.7409, 0.9078], ["O", 0.7516, 0.5394, 0.8888], ["Nb", 0.573, 0.2564, 0.464], ["O", 0.7692, 0.3401, 0.5418], ["O", 0.1715, 0.2927, 0.6817], ["O", 0.4147, 0.8195, 0.5771], ["Nb", 0.6735, 0.1027, 0.61], ["O", 0.8948, 0.7007, 0.8658], ["O", 0.9353, 0.9439, 0.735], ["Nb", 0.6685, 0.4907, 0.705], ["O", 0.4232, 0.1203, 0.9028], ["O", 0.489, 0.3015, 0.9642], ["O", 0.0974, 0.1101, 0.8864], ["O", 0.8723, 0.8762, 0.4204], ["O", 0.6719, 0.7442, 0.8767], ["O", 0.9832, 0.5696, 0.92], ["O", 0.2483, 0.4616, 0.4422], ["Nb", 0.8244, 0.4411, 0.5782], ["O", 0.4892, 0.7707, 0.5059], ["O", 0.5638, 0.6941, 0.6355], ["O", 0.5304, 0.8917, 0.8892], ["O", 0.1592, 0.4307, 0.5115], ["O", 0.1321, 0.4561, 0.9646], ["Si", 0.765, 0.6488, 0.8628], ["O", 0.5536, 0.7759, 0.7952], ["O", 0.777, 0.0395, 0.7807], ["O", 0.6495, 0.4545, 0.5978], ["Nb", 0.486, 0.4517, 0.9368], ["O", 0.4435, 0.3545, 0.8973], ["O", 0.5577, 0.3221, 0.5131], ["Nb", 0.0099, 0.4078, 0.936], ["O", 0.3517, 0.5064, 0.9592], ["O", 0.8248, 0.5144, 0.7331], ["Si", 0.6692, 0.25, 0.5294], ["Si", 0.1019, 0.5072, 0.5445], ["O", 0.1453, 0.7748, 0.8239], ["Nb", 0.8009, 0.2545, 0.6622], ["Nb", 0.8795, 0.1015, 0.74], ["Si", 0.7783, 0.0516, 0.9249], ["O", 0.9359, 0.5303, 0.7956], ["O", 0.1807, 0.58, 0.7756], ["O", 0.623, 0.1482, 0.4166], ["Nb", 0.4969, 0.8374, 0.6229], ["O", 0.0923, 0.6245, 0.5189], ["O", 0.1797, 0.52, 0.5817], ["Si", 0.912, 0.8097, 0.742], ["O", 0.8507, 0.1745, 0.8399], ["Nb", 0.2267, 0.2697, 0.8176], ["Si", 0.012, 0.6512, 0.8859], ["Si", 0.5053, 0.7494, 0.5494], ["Si", 0.7678, 0.4234, 0.9122], ["O", 0.1156, 0.111, 0.0005], ["Nb", 0.1469, 0.5542, 0.4722], ["O", 0.9727, 0.2896, 0.97], ["O", 0.045, 0.4913, 0.7145], ["O", 0.3004, 0.4183, 0.8093], ["O", 0.6955, 0.3392, 0.4376], ["O", 0.9255, 0.3183, 0.6864], ["O", 0.9757, 0.4626, 0.5597], ["O", 0.6038, 0.9599, 0.6228], ["O", 0.3111, 0.165, 0.7876], ["O", 0.3605, 0.9012, 0.9873], ["O", 0.7945, 0.9957, 0.9657], ["O", 0.3417, 0.8049, 0.7664], ["O", 0.375, 0.0158, 0.7291], ["O", 0.6456, 0.3627, 0.915], ["O", 0.3775, 0.6925, 0.7033], ["O", 0.002, 0.2056, 0.5055], ["O", 0.4301, 0.9599, 0.8091], ["O", 0.7906, 0.6042, 0.5783], ["Nb", 0.4407, 0.0722, 0.7718], ["O", 0.0163, 0.5258, 0.445], ["O", 0.1866, 0.856, 0.7066], ["O", 0.4587, 0.1432, 0.4593], ["O", 0.664, 0.1308, 0.9214], ["O", 0.7341, 0.3692, 0.8122], ["O", 0.8755, 0.3509, 0.8957], ["O", 0.6782, 0.9338, 0.8325], ["O", 0.7762, 0.7964, 0.7541], ["O", 0.8906, 0.1221, 0.9113], ["O", 0.0236, 0.1719, 0.7372], ["O", 0.2009, 0.6948, 0.4504], ["O", 0.8055, 0.1194, 0.6955], ["Si", 0.3814, 0.5561, 0.6983], ["O", 0.3224, 0.745, 0.9095], ["O", 0.2774, 0.223, 0.8624], ["Nb", 0.9733, 0.2099, 0.8748], ["O", 0.8238, 0.1247, 0.6236], ["Nb", 0.6694, 0.8863, 0.7813], ["O", 0.5229, 0.7605, 0.9565], ["O", 0.9322, 0.7277, 0.7059], ["O", 0.5721, 0.1684, 0.7801], ["O", 0.0292, 0.0484, 0.442], ["O", 0.096, 0.7585, 0.8967], ["Nb", 0.0579, 0.6359, 0.8027], ["Nb", 0.0502, 0.2012, 0.4609], ["O", 0.2421, 0.0438, 0.9471], ["O", 0.6408, 0.1618, 0.563], ["O", 0.2185, 0.7216, 0.6272], ["O", 0.5061, 0.6098, 0.5593], ["Nb", 0.5506, 0.2216, 0.8964], ["O", 0.6817, 0.7507, 0.4421], ["O", 0.5776, 0.9621, 0.7504], ["Si", 0.6609, 0.8864, 0.8736], ["Si", 0.2562, 0.4636, 0.7688], ["Si", 0.4207, 0.8171, 0.8024], ["O", 0.6938, 0.176, 0.4923], ["O", 0.3893, 0.8101, 0.4255], ["O", 0.6108, 0.2062, 0.8504]]}, "structure_after_r2scan": {"lattice_angstrom": [[11.592, 0.0, 0.0], [0.0, 11.592, 0.0], [0.0, 0.0, 36.205]], "sites_fractional": [["Ge", 0.9817, 0.9782, 0.4038], ["Ge", 0.2815, 0.3213, 0.4196], ["Ge", 0.9804, 0.4429, 0.4054], ["Ge", 0.2621, 0.7496, 0.4066], ["Ge", 0.515, 0.0267, 0.4145], ["Ge", 0.7234, 0.2525, 0.3946], ["Ge", 0.4962, 0.488, 0.4026], ["Ge", 0.7659, 0.7914, 0.4027], ["Ge", 0.1353, 0.3701, 0.3621], ["Sn", 0.3617, 0.135, 0.3676], ["Ge", 0.13, 0.8734, 0.367], ["Sn", 0.364, 0.613, 0.3607], ["Ge", 0.6196, 0.3835, 0.3557], ["Sn", 0.8781, 0.1251, 0.3617], ["Ge", 0.62, 0.8878, 0.3601], ["Sn", 0.8687, 0.6166, 0.3661], ["Ge", 0.0086, 0.2531, 0.3207], ["Ge", 0.2448, 0.9978, 0.3228], ["Ge", 0.007, 0.7487, 0.3242], ["Ge", 0.2399, 0.4909, 0.3181], ["Ge", 0.4948, 0.2499, 0.3207], ["Ge", 0.7449, 0.9995, 0.3195], ["Ge", 0.5028, 0.7521, 0.322], ["Ge", 0.7476, 0.5009, 0.3187], ["Ge", 0.125, 0.125, 0.2815], ["Ge", 0.375, 0.375, 0.2815], ["Ge", 0.125, 0.625, 0.2815], ["Ge", 0.375, 0.875, 0.2815], ["Ge", 0.625, 0.125, 0.2815], ["Ge", 0.875, 0.375, 0.2815], ["Ge", 0.625, 0.625, 0.2815], ["Ge", 0.875, 0.875, 0.2815], ["Ge", 0.0041, 0.9959, 0.2428], ["Ge", 0.2459, 0.2541, 0.2428], ["Ge", 0.0041, 0.4959, 0.2428], ["Ge", 0.2459, 0.7541, 0.2428], ["Ge", 0.5041, 0.9959, 0.2428], ["Ge", 0.7459, 0.2541, 0.2428], ["Ge", 0.5041, 0.4959, 0.2428], ["Ge", 0.7459, 0.7541, 0.2428], ["Ge", 0.125, 0.375, 0.2014], ["Sn", 0.375, 0.125, 0.2014], ["Ge", 0.125, 0.875, 0.2014], ["Sn", 0.375, 0.625, 0.2014], ["Ge", 0.625, 0.375, 0.2014], ["Sn", 0.875, 0.125, 0.2014], ["Ge", 0.625, 0.875, 0.2014], ["Sn", 0.875, 0.625, 0.2014], ["Ge", 0.0041, 0.2541, 0.1601], ["Ge", 0.2459, 0.9959, 0.1601], ["Ge", 0.0041, 0.7541, 0.1601], ["Ge", 0.2459, 0.4959, 0.1601], ["Ge", 0.5041, 0.2541, 0.1601], ["Ge", 0.7459, 0.9959, 0.1601], ["Ge", 0.5041, 0.7541, 0.1601], ["Ge", 0.7459, 0.4959, 0.1601], ["Ge", 0.125, 0.125, 0.1214], ["Ge", 0.375, 0.375, 0.1214], ["Ge", 0.125, 0.625, 0.1214], ["Ge", 0.375, 0.875, 0.1214], ["Ge", 0.625, 0.125, 0.1214], ["Ge", 0.875, 0.375, 0.1214], ["Ge", 0.625, 0.625, 0.1214], ["Ge", 0.875, 0.875, 0.1214], ["Ge", 0.0116, 0.9862, 0.0831], ["Ge", 0.2461, 0.2572, 0.0835], ["Ge", 0.9966, 0.5011, 0.0799], ["Ge", 0.2482, 0.7523, 0.0813], ["Ge", 0.5018, 0.9974, 0.0834], ["Ge", 0.7515, 0.2512, 0.0855], ["Ge", 0.5095, 0.4942, 0.0817], ["Ge", 0.7489, 0.7496, 0.0794], ["Ge", 0.1366, 0.3864, 0.0432], ["Sn", 0.3688, 0.1232, 0.042], ["Ge", 0.1202, 0.8632, 0.0389], ["Sn", 0.3766, 0.6193, 0.0393], ["Ge", 0.6426, 0.3737, 0.0441], ["Sn", 0.882, 0.1218, 0.046], ["Ge", 0.6216, 0.8788, 0.042], ["Sn", 0.8904, 0.6447, 0.031], ["Ge", 0.042, 0.2258, 0.0106], ["Ge", 0.2428, 0.9992, 0.9979], ["Ge", 0.0443, 0.7487, 0.9818], ["Ge", 0.2366, 0.5182, 0.9911], ["Ge", 0.5307, 0.235, 0.0096], ["Ge", 0.7261, 0.0269, 0.006], ["Ge", 0.4669, 0.7929, 0.003], ["Ge", 0.7397, 0.4936, 0.9941], ["O", 0.7672, 0.9131, 0.8974], ["O", 0.4409, 0.3563, 0.4282], ["Nb", 0.7688, 0.4937, 0.7806], ["Nb", 0.5287, 0.7599, 0.4518], ["Nb", 0.9281, 0.5411, 0.6872], ["O", 0.0114, 0.5393, 0.6413], ["O", 0.8325, 0.3398, 0.6167], ["Nb", 0.3279, 0.8185, 0.7114], ["O", 0.7639, 0.547, 0.6649], ["Nb", 0.1706, 0.5345, 0.6238], ["O", 0.6058, 0.5074, 0.97], ["O", 0.0045, 0.7503, 0.7711], ["O", 0.5677, 0.9203, 0.4455], ["O", 0.5117, 0.5978, 0.4371], ["Nb", 0.7294, 0.1764, 0.8016], ["O", 0.8228, 0.4386, 0.953], ["O", 0.341, 0.453, 0.7298], ["O", 0.8127, 0.2123, 0.757], ["O", 0.3921, 0.8521, 0.6576], ["Nb", 0.2654, 0.0679, 0.8977], ["O", 0.6164, 0.1978, 0.6389], ["Nb", 0.239, 0.7761, 0.8653], ["Nb", 0.624, 0.5957, 0.5917], ["O", 0.7332, 0.5985, 0.8193], ["O", 0.0855, 0.3011, 0.898], ["O", 0.1636, 0.6493, 0.982], ["Nb", 0.0708, 0.2864, 0.7105], ["O", 0.3796, 0.7315, 0.8373], ["O", 0.0721, 0.2242, 0.8249], ["O", 0.6332, 0.5181, 0.7494], ["O", 0.9656, 0.3167, 0.4335], ["O", 0.1662, 0.3224, 0.7549], ["O", 0.0693, 0.5566, 0.8466], ["O", 0.6266, 0.1315, 0.9905], ["O", 0.5085, 0.4893, 0.6831], ["O", 0.6905, 0.3207, 0.6899], ["O", 0.6154, 0.7675, 0.5687], ["O", 0.2197, 0.2306, 0.4533], ["O", 0.5159, 0.5678, 0.9026], ["O", 0.2642, 0.9335, 0.8681], ["O", 0.2874, 0.4864, 0.6585], ["Nb", 0.4896, 0.722, 0.9098], ["O", 0.7515, 0.5088, 0.8859], ["Nb", 0.5607, 0.2449, 0.4586], ["O", 0.7473, 0.3265, 0.5388], ["O", 0.1685, 0.2609, 0.6766], ["O", 0.4027, 0.7997, 0.5736], ["Nb", 0.6524, 0.0922, 0.6055], ["O", 0.8927, 0.6781, 0.8653], ["O", 0.92, 0.9146, 0.7265], ["Nb", 0.6638, 0.4744, 0.6993], ["O", 0.4264, 0.1049, 0.8995], ["O", 0.4788, 0.2989, 0.9685], ["O", 0.1023, 0.0886, 0.8838], ["O", 0.8766, 0.8796, 0.4216], ["O", 0.6738, 0.7192, 0.8773], ["O", 0.9907, 0.5443, 0.9162], ["O", 0.2398, 0.4615, 0.438], ["Nb", 0.8118, 0.4246, 0.5743], ["O", 0.4884, 0.7576, 0.503], ["O", 0.5551, 0.6795, 0.6332], ["O", 0.5356, 0.871, 0.8879], ["O", 0.1275, 0.4042, 0.5008], ["O", 0.1455, 0.4283, 0.9609], ["Si", 0.7644, 0.6228, 0.8622], ["O", 0.5605, 0.7495, 0.7931], ["O", 0.7795, 0.0145, 0.7778], ["O", 0.6375, 0.4403, 0.5951], ["Nb", 0.4882, 0.4358, 0.9388], ["O", 0.4514, 0.3384, 0.8965], ["O", 0.5368, 0.3121, 0.5074], ["Nb", 0.0168, 0.3876, 0.9353], ["O", 0.355, 0.5029, 0.957], ["O", 0.8256, 0.4753, 0.7267], ["Si", 0.6443, 0.2404, 0.5257], ["Si", 0.0904, 0.4735, 0.5381], ["O", 0.1585, 0.7451, 0.8213], ["Nb", 0.7921, 0.2322, 0.658], ["Nb", 0.8715, 0.0731, 0.7344], ["Si", 0.7792, 0.0309, 0.9214], ["O", 0.931, 0.5332, 0.7871], ["O", 0.1796, 0.5507, 0.7695], ["O", 0.6273, 0.1403, 0.4124], ["Nb", 0.4849, 0.8204, 0.6192], ["O", 0.105, 0.6024, 0.5187], ["O", 0.1672, 0.4632, 0.5758], ["Si", 0.9157, 0.782, 0.7387], ["O", 0.8482, 0.1631, 0.8353], ["Nb", 0.2287, 0.2401, 0.8137], ["Si", 0.0137, 0.6261, 0.8819], ["Si", 0.4979, 0.7343, 0.5465], ["Si", 0.7717, 0.3992, 0.9124], ["O", 0.1364, 0.1224, 0.9934], ["Nb", 0.1448, 0.5553, 0.4686], ["O", 0.9689, 0.2776, 0.9701], ["O", 0.0462, 0.4591, 0.7093], ["O", 0.3001, 0.3881, 0.8029], ["O", 0.6843, 0.3327, 0.4356], ["O", 0.9223, 0.2918, 0.6802], ["O", 0.9584, 0.4453, 0.5524], ["O", 0.5828, 0.9504, 0.6195], ["O", 0.3135, 0.1338, 0.784], ["O", 0.3647, 0.8918, 0.988], ["O", 0.7925, 0.9888, 0.9636], ["O", 0.3499, 0.7715, 0.7631], ["O", 0.3789, 0.9818, 0.7255], ["O", 0.6512, 0.3346, 0.9172], ["O", 0.3672, 0.6603, 0.6982], ["O", 0.0154, 0.1903, 0.5085], ["O", 0.4339, 0.9317, 0.8053], ["O", 0.7806, 0.5886, 0.5754], ["Nb", 0.4443, 0.0431, 0.7679], ["O", 0.0097, 0.5457, 0.4419], ["O", 0.1825, 0.8265, 0.7067], ["O", 0.458, 0.1232, 0.4517], ["O", 0.6644, 0.1058, 0.9131], ["O", 0.7381, 0.3553, 0.8013], ["O", 0.878, 0.3266, 0.895], ["O", 0.6851, 0.9043, 0.8309], ["O", 0.7846, 0.7596, 0.7547], ["O", 0.8926, 0.0986, 0.9066], ["O", 0.0187, 0.1374, 0.7307], ["O", 0.2033, 0.6963, 0.449], ["O", 0.796, 0.0961, 0.6895], ["Si", 0.3741, 0.5241, 0.6921], ["O", 0.3298, 0.7276, 0.9079], ["O", 0.2802, 0.2012, 0.8584], ["Nb", 0.9804, 0.1904, 0.8733], ["O", 0.8049, 0.109, 0.6167], ["Nb", 0.677, 0.8584, 0.7796], ["O", 0.5271, 0.747, 0.9582], ["O", 0.9363, 0.6923, 0.7042], ["O", 0.5732, 0.139, 0.7758], ["O", 0.0295, 0.0619, 0.4419], ["O", 0.1025, 0.7302, 0.8917], ["Nb", 0.0669, 0.6223, 0.7978], ["Nb", 0.057, 0.2096, 0.4638], ["O", 0.2487, 0.0206, 0.945], ["O", 0.6097, 0.1548, 0.5595], ["O", 0.2045, 0.6746, 0.6159], ["O", 0.5007, 0.5945, 0.556], ["Nb", 0.554, 0.2087, 0.8914], ["O", 0.6893, 0.7373, 0.4413], ["O", 0.5849, 0.9303, 0.7477], ["Si", 0.6659, 0.8615, 0.8726], ["Si", 0.2518, 0.432, 0.7629], ["Si", 0.4268, 0.7887, 0.7995], ["O", 0.6759, 0.1654, 0.4896], ["O", 0.3956, 0.8082, 0.4237], ["O", 0.6108, 0.2029, 0.8442]]}, "definitions": "The barrier for holes is the channel's valence edge less the insulator's, and that for electrons is the insulator's conduction edge less the channel's. By our own rule, the glass's valence edge passes over one filled level for every 20 anions, which in oxides usually puts it 0.2 to 0.7 eV under the highest, and with nitrogen can put it further. Its conduction edge passes over up to as many empty levels that are spread over fewer than ten atoms.", "notes_on_the_results": {"caveats": ["The channel has next to no gap in this calculation, and any that the real one has would lower the barrier for electrons."]}, "run_times": ["r²SCAN and HSE06 on the channel's crystal in our DFT code (8 atoms): 55 s on 16 vCPUs (Intel Xeon).", "melt, quench and vibrations of the glass with PET-MAD, 6 runs (104 atoms): 1,826 to 2,383 s each on 4 vCPUs (AMD EPYC, Intel Xeon).", "r²SCAN relaxation of the glass in our DFT code, 6 runs (104 atoms): 190 to 416 s each on 16 vCPUs (AMD EPYC).", "levels of the glass in our DFT code, once with HSE06 and twice with dielectric-dependent PBE0, 6 runs (104 atoms): 345 to 528 s each on 16 vCPUs (AMD EPYC).", "melt and quench of the insulator on the channel with PET-MAD, 10 runs (238 atoms): 558 to 3,204 s each on 16 vCPUs (AMD EPYC, Intel Xeon).", "r²SCAN relaxation of the stack in our DFT code, 10 runs (238 atoms): 328 to 592 s each on 16 vCPUs (AMD EPYC, Intel Xeon)."]}